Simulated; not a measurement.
{"formula": "Zn3TeSe2", "space_group": "Cc", "property": "point defect", "of": {"defect": "Te on Zn's site", "site": ["Zn", "4a", 0.0264, 0.4066, 0.0202]}, "method": {"name": "HSE06 supercell at one k-point, with the atoms held where r²SCAN+rVV10 left them after a search in PBEsol, and corrected for its size", "program": "VASP 6.6.1, with our DFT code for the band gap and the permittivities, and pydefect 0.10.1 for the correction", "known_error": "This sort of defect wasn't checked systematically, but donors' levels deeper than 0.1 eV were 0.3 eV from measured ones on average, and anion vacancies' 0.5 eV."}, "notes": ["Only the nearest neighbours are listed, so longer bonds may be left out.", "The remaining notes are on the crystal's structure and ground state.", "The gap in r²SCAN+rVV10 is typically 20 to 30% too narrow, by our tests.", "With spin–orbit coupling a gap in r²SCAN+rVV10 is usually too narrow, so it needn't be nearer the real one than the gap without."], "caution": "Some of these results are doubtful; see the notes after them.", "structure": {"cell": {"a": 7.088, "b": 12.278, "c": 7.086, "beta": 109.43}, "sites": [["Zn", "4a", 0, 0.0824, 0], ["Zn", "4a", 0.0215, 0.2409, 0.5016], ["Zn", "4a", 0.0264, 0.4066, 0.0202], ["Te", "4a", 0.3911, 0.0853, 0.1315], ["Se", "4a", 0.39, 0.2541, 0.6326], ["Se", "4a", 0.3912, 0.4172, 0.1319]], "relaxed_in": "r²SCAN+rVV10", "starting_structure": "a calculated one from the Alexandria database"}, "values": {"host_band_gap_eV": 2.27, "stable_charges": [2, 1, 0, -1, -2], "transition_levels": [{"charges": "+2/+1", "above_valence_band_eV": 0.35, "below_conduction_band_eV": 1.92}, {"charges": "+1/0", "above_valence_band_eV": 0.93, "below_conduction_band_eV": 1.34}, {"charges": "0/-1", "above_valence_band_eV": 1.65, "below_conduction_band_eV": 0.62}, {"charges": "-1/-2", "above_valence_band_eV": 1.93, "below_conduction_band_eV": 0.34}]}, "ground_state": {"method": "r²SCAN+rVV10", "program": "our DFT code", "energy_above_hull_meV_per_atom": 14, "magnetic_order": "none"}, "notes_on_the_results": {"notes": ["Charges from +4 to −2 were calculated, in a supercell of 48 atoms whose images lie 10.8 Å apart. There, at one mean-value k-point, away from Γ, VASP relaxed 29 defect structures with PBEsol, and then, with r²SCAN+rVV10, the best at each charge that the defect held. A relaxation stops, often at its first step in the second functional, once it is predicted to gain under 4 meV more in the first or 8 meV in the second, and that gain is counted. One that runs out of steps may have up to 50 meV left. The size correction (after Kumagai and Oba) uses a static permittivity of 9.8. Of three sites it is on the one that is lowest at a charge of +4, by 0.15 and 0.26 eV in PBEsol. Its other charges were started only there, and on another site its levels may differ.", "VASP then ran HSE06 on five of the defect's structures and on the perfect cell, with the atoms held. Those are the states that were stable in r²SCAN or might become so, and the hybrid hasn't tested any other charge. The valence-band top is the perfect cell's highest level, moved by r²SCAN's step from its k-point to the true top, and the gap of 2.3 eV is HSE06's by our DFT code. These values leave out spin–orbit coupling, which narrows the ground state's gap by 0.16 eV.", "As the Fermi level rises through the gap, the defect's charge goes from +2 to +1, then 0, then −1, then −2. (+2/+1) lies 0.35 eV above the valence-band top and 1.92 eV below the conduction-band bottom. (+1/0) lies 0.93 eV above the valence-band top and 1.34 eV below the conduction-band bottom. (0/−1) lies 1.65 eV above the valence-band top and 0.62 eV below the conduction-band bottom. (−1/−2) lies 1.93 eV above the valence-band top and 0.34 eV below the conduction-band bottom.", "Counting from the valence-band top, the study from r²SCAN+rVV10's energies, in the same gap, has (+2/+1) at 0.32 eV; (+1/0) at 0.94 eV; (0/−1) at 1.52 eV; (−1/−2) at 1.91 eV.", "At a charge of +2, it has 2 Se at 2.74 to 2.78 Å and 2 Te at 2.86 Å, where Zn had 2 Se at 2.44 Å and 2 Te at 2.61 Å. At a charge of +1, with one unpaired electron and 82% of the atoms' spin on two Te, it has 2 Se at 2.72 Å and 2 Te at 2.83 to 3.25 Å, where Zn had 2 Se at 2.44 Å and 2 Te at 2.61 Å, and lies 0.7 Å off the site. At a charge of 0, it has 2 Se at 2.73 Å, 1 Te at 2.83 Å and 1 Zn at 3.22 Å, where Zn had 2 Se at 2.44 Å and 2 Te at 2.61 Å (of which 1 Te is now 3.52 Å away), and lies 0.9 Å off the site. At a charge of −1, with one unpaired electron and 76% of the atoms' spin on two Te, it has 2 Se at 2.64 to 2.83 Å, 1 Zn at 2.74 Å and 1 Te at 3.23 Å, where Zn had 2 Se at 2.44 Å and 2 Te at 2.61 Å (of which 1 Te is now 3.52 Å away), and lies 1.2 Å off the site, and one Se atom has moved 1.0 Å away from the defect's site. At a charge of −2, it has 1 Zn at 2.57 Å and 2 Se at 2.57 to 3.00 Å, where Zn had 2 Se at 2.44 Å and 2 Te at 2.61 Å (of which 2 Te are now 3.44 to 3.52 Å away), and lies 1.4 Å off the site, and one Se atom has moved 1.4 Å away from the defect's site."]}, "run_times": {"this_property": ["Our DFT code, r²SCAN single point (12 atoms, 36 k-points): 19 s on 4 vCPUs (Intel Xeon Platinum 8259CL).", "Our DFT code, r²SCAN single point (12 atoms, 135 k-points): 13 s on 16 vCPUs (Intel Xeon).", "Our DFT code, r²SCAN single point with band energies (12 atoms, 36 k-points, bands at 64 k-points): 9 s on 16 vCPUs (AMD EPYC).", "Our DFT code, r²SCAN single point with band energies, 2 runs (12 atoms): 10 s (36 k-points, bands at 5 k-points) and 36 s (4×4×4 k-mesh, bands at 4 k-points) on 4 vCPUs.", "Our DFT code, HSE06 single point (12 atoms, 36 k-points): 76 s on 16 vCPUs (AMD EPYC).", "Our DFT code, r²SCAN DFPT Γ-point phonons, permittivity and Born charges with their ground state (12 atoms, 60 k-points, 6×6×6 k-mesh for the density and further k-points of its own for the field's response): 10 s on one H100 GPU.", "pydefect, finite-size charge corrections, 32 runs: 2 to 3 s each on 4 vCPUs (AMD EPYC), summing to 84 s.", "Its runs, timed or not, include those on the perfect crystal, and the semilocal search for the defect's structures."]}}